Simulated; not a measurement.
{"formula": "Cr3Co2Ga2", "space_group": "R3m", "property": "orbital make-up of the electronic states", "method": {"name": "r²SCAN, with Löwdin's projections of the states", "program": "our DFT code", "known_error": "In our tests on 61 crystals, our DFT code and VASP agreed within 0.05 eV on a centre and 1 point on a share nine times in ten, but another choice of orbitals often changes a share by 10 to 60% of itself, and typically moves a centre by 0.1 eV, or by 0.3 for an early metal's d and 0.7 for a metal's p."}, "notes": ["Our DFT code projects the states on free atoms' orbitals, made orthogonal by Löwdin's method, and our own script averages over energy, so counts and shares are approximate.", "A shell's centre is the mean energy of the middle 80% of its filled states, over all its element's atoms, and its marks are the means around their 10% and 90% points. Its count includes its share of the bonds, so a formally empty shell has one too.", "Energies are from the Fermi level, and states are counted down to −12 eV, or −17 for Cr 3d, Ga 4s and Ga 4p. A shell may have gaps between its marks, so its centre is a mean and needn't be a level. Weight in a distant band can pull a mark far out, and the centre too.", "Densities of states are of both spins, and are converged to about 5%, except beside narrow peaks and in dips. Those at the Fermi level are averaged over about 0.1 eV, so beside a steep edge they take in its tail.", "The rest of the states lies in shells that aren't named, such as most elements' outer s, or in no orbital, as between the atoms. Most metals' empty p shells aren't projected on, so their neighbours' counts and shares take in part of that weight.", "The remaining notes are on the crystal's structure and ground state.", "r²SCAN puts the magnetic metals Cr, Fe and Co too low in energy beside many of their compounds, so one that has been made can seem unstable, most of all where that element is among its competing phases.", "r²SCAN can give a metal moments that are too large, or that the real one lacks, and can choose the wrong order.", "r²SCAN's large moments on Cr made several metals' volumes over 5% too large in our tests."], "caution": "The crystal's structure or ground state is in some doubt; see the notes after the results.", "structure": {"cell": {"a": 4.093, "c": 18.027}, "sites": [["Cr", "3a", 0, 0, 0], ["Cr", "3a", 0, 0, 0.2768], ["Cr", "3a", 0, 0, 0.5703], ["Co", "3a", 0, 0, 0.1387], ["Co", "3a", 0, 0, 0.711], ["Ga", "3a", 0, 0, 0.4196], ["Ga", "3a", 0, 0, 0.8501]], "relaxed_in": "r²SCAN", "starting_structure": "a calculated one from the Open Quantum Materials Database"}, "values": {"filled_shells": {"Cr 3d": {"electrons_per_atom": 5.1, "centre_eV": -2.21, "lower_mark_eV": -4.1, "upper_mark_eV": -0.6}, "Co 3d": {"electrons_per_atom": 7.9, "centre_eV": -1.91, "lower_mark_eV": -3.7, "upper_mark_eV": -0.7}, "Ga 4s": {"electrons_per_atom": 1.1, "centre_eV": -7.43, "lower_mark_eV": -9.9, "upper_mark_eV": -3.3}, "Ga 4p": {"electrons_per_atom": 2.5, "centre_eV": -3.8, "lower_mark_eV": -7.4, "upper_mark_eV": -1.2}}, "states_at_the_fermi_level_per_eV_per_atom": 0.39, "mean_states_per_eV_per_atom_in_ranges_from_the_fermi_level": {"−1.5 to 0 eV": 1.15, "−0.3 to 0 eV": 0.56, "0 to 0.3 eV": 0.47, "0 to 1.5 eV": 0.58}, "shares_at_the_fermi_level_percent": {"Cr 3d": 47, "Co 3d": 35, "Ga 4p": 7, "Ga 4s": 2, "the rest": 9}, "states_at_the_fermi_level_per_eV_per_atom_of_its_element": {"Cr 3d": 0.42, "Co 3d": 0.47, "Ga 4s": 0.033, "Ga 4p": 0.1}}, "ground_state": {"method": "r²SCAN", "program": "our DFT code", "energy_above_hull_meV_per_atom": 71, "magnetic_order": "antiferromagnetic", "kind_of_order_is_decided_in_this_method": false}, "notes_on_the_results": {"notes": ["Within 1.5 eV of the Fermi level the density of states, per eV and atom and averaged over about 0.1 eV, is highest (1.68) at −1.20 eV. Within 1.5 eV of the Fermi level it is lowest (0.28) at +0.90 eV.", "The remaining notes are on the crystal's structure and ground state.", "The magnetic order is undecided, since the lowest states are too close to rank with confidence."]}, "run_times": {"this_property": ["Our DFT code, r²SCAN single point with density of states (14 atoms, 10×10×10 k-mesh, 19×19×19 k-mesh for the density of states, spin-polarised): 4.8 min on 16 vCPUs (Intel Xeon)."]}}